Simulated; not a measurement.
{"formula": "Sr2BiScO6", "space_group": "P2_1/c", "property": "Seebeck coefficient against doping and temperature", "of": {"carriers": "electrons"}, "method": {"name": "Boltzmann equation at a constant relaxation time, on r²SCAN's bands with spin–orbit coupling", "program": "The DFT code and BoltzTraP2 26.3.1", "known_error": "In our only tests with gaps over 1 eV in r²SCAN, on three oxides and TiCoSb, whose gaps reach 2.2 eV, it fell short of all 14 measured coefficients, typically by a third. Our checks add no k-points between the lines that a note describes, so a value can occasionally be off by several times what they show, above all where many bands cross near an edge, as in a supercell."}, "notes": ["Each mass is that of one parabolic band with as many electrons and the same conductivity or Seebeck coefficient.", "The values without an axis are for grains of all orientations side by side. In so low a symmetry the axes are the conductivity's principal ones, which are found anew at each doping and temperature.", "While one sign of carrier conducts, the coefficient depends on how the relaxation time changes with energy, and not on its length. The second set of values has scattering in proportion to the density of states, which in doped crystals missed measurements by more, nearly always falling short, and sometimes had the wrong sign.", "The highest power factor is sought among the dopings of 10¹⁷ to 10²¹ per cm³ that give the coefficient the carriers' own sign, and leave the Fermi level within 0.5 eV of the gap.", "Doping only moves the Fermi level in the static crystal's bands, which is crude at 10²¹ per cm³. Phonon drag and polarons are left out, and whether the crystal can be so doped or so heated isn't calculated.", "The remaining notes are on the crystal's structure and ground state.", "The gap in r²SCAN is typically 20 to 30% too narrow, by our tests."], "structure": {"cell": {"a": 5.785, "b": 5.827, "c": 10.029, "beta": 125.2}, "sites": [["Sr", "4e", 0.2574, 0.0331, 0.7502], ["Bi", "2a", 0, 0, 0], ["Sc", "2d", 0.5, 0, 0.5], ["O", "4e", 0.1755, 0.0186, 0.2499], ["O", "4e", 0.252, 0.714, 0.0393], ["O", "4e", 0.3254, 0.2139, 0.0393]], "relaxed_in": "r²SCAN", "starting_structure": "a calculated one from the Alexandria database"}, "values": {"net_doping_per_cm3": [1e+18, 1e+19, 1e+20, 1e+21], "seebeck_coefficient_microvolt_per_K": {"300 K": [-504, -312, -150, -46], "600 K": [-620, -423, -235, -89], "900 K": [-682, -484, -291, -124]}, "seebeck_coefficient_with_scattering_by_density_of_states_microvolt_per_K": {"300 K": [-404, -214, -85, -12], "600 K": [-529, -334, -159, -33], "900 K": [-598, -400, -212, -58]}, "seebeck_coefficient_by_axis_microvolt_per_K": {"best conducting": {"300 K": [-502, -310, -149, -46], "600 K": [-620, -422, -235, -89], "900 K": [-682, -484, -290, -123]}, "second": {"300 K": [-501, -310, -149, -46], "600 K": [-619, -422, -234, -89], "900 K": [-681, -483, -290, -124]}, "third": {"300 K": [-508, -316, -153, -45], "600 K": [-623, -426, -237, -89], "900 K": [-684, -486, -292, -123]}}, "conductivity_over_relaxation_time_1e18_per_ohm_m_s": {"300 K": [0.041, 0.41, 3.9, 33], "600 K": [0.038, 0.38, 3.7, 31], "900 K": [0.034, 0.34, 3.4, 29]}, "conductivity_over_relaxation_time_by_axis_1e18_per_ohm_m_s": {"best conducting": {"300 K": [0.043, 0.43, 4.1, 34], "600 K": [0.039, 0.39, 3.8, 32], "900 K": [0.035, 0.35, 3.5, 30]}, "second": {"300 K": [0.041, 0.41, 3.9, 33], "600 K": [0.038, 0.37, 3.6, 31], "900 K": [0.034, 0.34, 3.3, 28]}, "third": {"300 K": [0.038, 0.38, 3.8, 32], "600 K": [0.037, 0.36, 3.6, 31], "900 K": [0.033, 0.33, 3.3, 28]}}, "fermi_level_above_the_conduction_band_bottom_eV": {"300 K": [-0.07, -0.01, 0.07, 0.26], "600 K": [-0.22, -0.1, 0.03, 0.25], "900 K": [-0.4, -0.22, -0.03, 0.22]}, "conductivity_mass_in_electron_masses": {"300 K": [0.69, 0.69, 0.71, 0.85], "600 K": [0.75, 0.75, 0.76, 0.9], "900 K": [0.82, 0.82, 0.84, 0.98]}, "seebeck_mass_in_electron_masses": {"300 K": [1.1, 1.1, 1.3, 1.5], "600 K": [1.3, 1.3, 1.4, 1.6], "900 K": [1.4, 1.4, 1.5, 1.6]}, "highest_power_factor_over_relaxation_time_1e10_W_per_m_K2_s": {"300 K": 9.3, "600 K": 27, "900 K": 45}, "doping_at_that_power_factor_per_cm3": {"300 K": 2e+20, "600 K": 5e+20, "900 K": 7e+20}, "seebeck_coefficient_at_that_power_factor_microvolt_per_K": {"300 K": -116, "600 K": -129, "900 K": -148}, "gap_of_these_bands_eV": 2.69}, "ground_state": {"method": "r²SCAN", "program": "dft", "energy_above_hull_meV_per_atom": 0, "magnetic_order": "none"}, "notes_on_the_results": {"notes": ["The bands have a gap of 2.69 eV, against a gap of 2.66 eV without spin–orbit coupling.", "Within 0.3 eV of their bottom, the conduction bands have minima at Γ (one valley), at the zone-boundary point k = (0.5, 0.5, −0.5) (one valley, shared by 2 bands, 0.05 eV higher) and at Γ (one valley, 0.27 eV higher). Here k is in the reciprocal axes of the conventional cell. Valleys with a barrier of under 15 meV between them count as one. Where two bands cross, the interpolation can make the crossing look like a valley.", "The sums count the calculated bands' states within 1.2 eV of the band edges, with BoltzTraP2's limit on the Fermi function's argument (fd._FD_XMAX) set to 60. For the second set, our script finds the mean squared velocity at each energy in bins of 0.005 meV, on up to eight randomly shifted k-meshes.", "BoltzTraP2 interpolated the bands from 727 k-points that symmetry leaves distinct, and misses further points near the edges by about 2 meV. The crystal's lattice planes lie up to 8.2 Å apart, so each k-point near a band edge was put on a line of 12 across the zone, at right angles to those planes. As a check, the sums were repeated with lines of half as many, and with a Fourier series that is smoother from one line to the next, each time with other random shifts. That changes the given tables of Seebeck coefficients and conductivities by 2% or less, with a coefficient's size taken as at least 86 μV/K and at most 500."]}, "run_times": {"this_property": ["r²SCAN+SOC single point with band energies, 3 runs (20 atoms, 36 k-points): from 16 s (bands at 19 k-points) to 87 s (bands at 212 k-points) on 16 vCPUs (AMD EPYC), summing to 2.2 min.", "r²SCAN+SOC single point with band energies, 2 runs (20 atoms, 36 k-points, bands at 243 k-points): 65 s to 4.0 min each on 16 vCPUs (Intel Xeon).", "BoltzTraP2, band interpolation and Boltzmann transport, 3 runs (20 atoms, 19 bands): from 30 s (727 irreducible k-points) to 37 s (406 irreducible k-points) on 4 vCPUs (AMD EPYC), summing to 99 s.", "BoltzTraP2, band interpolation and search for valleys (20 atoms, 19 bands, 247 irreducible k-points): 3 s on 4 vCPUs (Intel Xeon).", "Together these used 2.0 vCPU-hours."]}}